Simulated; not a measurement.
{"formula": "LiAlSiO4", "space_group": "R3", "property": "electric field gradients and quadrupole couplings", "method": {"name": "r²SCAN", "program": "dft", "known_error": "In our tests on 74 crystals, 83 quadrupole couplings of various elements lay typically 10% from the measured ones, and within 25% four times in five, though small ones can be far off."}, "notes": ["The gradients are for atoms at rest. Vzz is the tensor's principal value of largest size. A coupling is the size of eQVzz/h, for the isotope's tabulated quadrupole moment Q (Stone, IAEA, INDC(NDS)-0833, 2021). A site's number counts its element's sites in the structure's order.", "The remaining notes are on the crystal's structure and ground state.", "The gap in r²SCAN is typically 20 to 30% too narrow, by our tests."], "caution": "Some of these results are doubtful; see the notes after them.", "structure": {"cell": {"a": 13.473, "c": 8.986}, "sites": [["Li", "9b", 0.0168, 0.2061, 0], ["Li", "9b", 0.1438, 0.6869, 0.164], ["Al", "9b", 0.0177, 0.2147, 0.3317], ["Al", "9b", 0.1362, 0.6783, 0.4983], ["Si", "9b", 0.0111, 0.2091, 0.6662], ["Si", "9b", 0.1365, 0.6829, 0.8327], ["O", "9b", 0.0107, 0.3417, 0.3321], ["O", "9b", 0.0116, 0.6745, 0.8329], ["O", "9b", 0.0673, 0.2009, 0.5085], ["O", "9b", 0.0865, 0.2098, 0.807], ["O", "9b", 0.1036, 0.216, 0.1848], ["O", "9b", 0.1996, 0.7335, 0.6727], ["O", "9b", 0.2138, 0.7623, 0.9708], ["O", "9b", 0.2156, 0.1173, 0.683]], "relaxed_in": "r²SCAN", "starting_structure": "a measured one from the Crystallography Open Database"}, "values": {"sites": {"Li1": {"Vzz_1e21_V_per_m2": -0.048, "asymmetry": 0.72, "isotope": "7Li", "quadrupole_coupling_size_MHz": 0.047, "highest_NQR_line_MHz": 0.025}, "Li2": {"Vzz_1e21_V_per_m2": 0.079, "asymmetry": 0.74, "isotope": "7Li", "quadrupole_coupling_size_MHz": 0.077, "highest_NQR_line_MHz": 0.042}, "Al1": {"Vzz_1e21_V_per_m2": -0.8, "asymmetry": 0.88, "Vzz_axis": "at 50° to its shortest bond (to O)", "isotope": "27Al", "quadrupole_coupling_size_MHz": 2.83, "highest_NQR_line_MHz": 0.765}, "Al2": {"Vzz_1e21_V_per_m2": -0.73, "asymmetry": 0.98, "isotope": "27Al", "quadrupole_coupling_size_MHz": 2.6, "highest_NQR_line_MHz": 0.691}, "Si1": {"Vzz_1e21_V_per_m2": -0.82, "asymmetry": 0.94}, "Si2": {"Vzz_1e21_V_per_m2": -0.53, "asymmetry": 0.96}, "O1": {"Vzz_1e21_V_per_m2": 6.17, "asymmetry": 0.66, "isotope": "17O", "quadrupole_coupling_size_MHz": 3.82, "highest_NQR_line_MHz": 1.07}, "O2": {"Vzz_1e21_V_per_m2": 6.35, "asymmetry": 0.61, "isotope": "17O", "quadrupole_coupling_size_MHz": 3.93, "highest_NQR_line_MHz": 1.11}, "O3": {"Vzz_1e21_V_per_m2": 5.91, "asymmetry": 0.69, "isotope": "17O", "quadrupole_coupling_size_MHz": 3.66, "highest_NQR_line_MHz": 1.02}, "O4": {"Vzz_1e21_V_per_m2": 6.22, "asymmetry": 0.47, "isotope": "17O", "quadrupole_coupling_size_MHz": 3.85, "highest_NQR_line_MHz": 1.11}, "O5": {"Vzz_1e21_V_per_m2": 6.12, "asymmetry": 0.61, "isotope": "17O", "quadrupole_coupling_size_MHz": 3.79, "highest_NQR_line_MHz": 1.07}, "O6": {"Vzz_1e21_V_per_m2": 5.98, "asymmetry": 0.63, "isotope": "17O", "quadrupole_coupling_size_MHz": 3.7, "highest_NQR_line_MHz": 1.04}, "O7": {"Vzz_1e21_V_per_m2": 6.48, "asymmetry": 0.47, "isotope": "17O", "quadrupole_coupling_size_MHz": 4.01, "highest_NQR_line_MHz": 1.16}, "O8": {"Vzz_1e21_V_per_m2": 6.05, "asymmetry": 0.51, "isotope": "17O", "quadrupole_coupling_size_MHz": 3.75, "highest_NQR_line_MHz": 1.07}}}, "ground_state": {"method": "r²SCAN", "program": "dft", "energy_above_hull_meV_per_atom": 0, "magnetic_order": "none"}, "notes_on_the_results": {"notes": ["By Löwdin's projections, Al1's p orbital along the axis of Vzz holds 0.39 electrons, and the two across it 0.39 each on average; Al2's p orbital along the axis of Vzz holds 0.39 electrons, and the two across it 0.39 each on average. These counts move charge from anions to cations, so they compare only between sites with like neighbours, and to about 0.03 electron. In our tests an imbalance of under 0.2 electron followed the gradient poorly.", "Where the asymmetry is near 1, Vzz's sign and axis say little."]}, "run_times": {"this_property": ["r²SCAN single point with electric field gradients (42 atoms, 5×5×5 k-mesh): 15 s on 16 vCPUs (AMD EPYC).", "r²SCAN single point (42 atoms, 5×5×5 k-mesh): 28 s on 16 vCPUs (AMD EPYC).", "Together these used 11 vCPU-minutes."]}}